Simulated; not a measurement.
{"formula": "LaFe12B6", "space_group": "R-3m", "property": "electric field gradients and quadrupole couplings", "method": {"name": "r²SCAN", "program": "dft", "known_error": "In our tests on 74 crystals, none a known magnet or with a U, 83 quadrupole couplings lay typically 10% from the measured ones, but small ones can be far off, and in four salts with nearly degenerate d orbitals Fe's Mössbauer splittings were mostly 1.6 to 3 times too large."}, "notes": ["The gradients are for atoms at rest. Vzz is the tensor's principal value of largest size. A coupling is the size of eQVzz/h, for the isotope's tabulated quadrupole moment Q (Stone, IAEA, INDC(NDS)-0833, 2021). A site's number counts its element's sites in the structure's order.", "The gradients are those of the magnetic state, whose order, uneven filling of the orbitals or slight distortion can give a site a gradient or an asymmetry that the structure's symmetry forbids. Where it makes a site's atoms differ, the largest is given. An NQR line leaves out the hyperfine field of that order, which would split it.", "The remaining notes are on the crystal's structure and ground state.", "r²SCAN puts the magnetic metals Cr, Fe and Co too low in energy beside many of their compounds, so one that has been made can seem unstable, most of all where that element is among its competing phases.", "r²SCAN can give a metal moments that are too large, or that the real one lacks, and can choose the wrong order."], "caution": "Some of these results are doubtful; see the notes after them.", "values": {"sites": {"La": {"Vzz_1e21_V_per_m2": -0.89, "asymmetry": 0.0, "isotope": "139La", "quadrupole_coupling_size_MHz": 4.41, "highest_NQR_line_MHz": 0.945}, "Fe1": {"Vzz_1e21_V_per_m2": 4.4, "asymmetry": 0.33}, "Fe2": {"Vzz_1e21_V_per_m2": 2.43, "asymmetry": 0.14}, "B": {"Vzz_1e21_V_per_m2": 0.87, "asymmetry": 0.47, "Vzz_axis": "at 85° to its shortest bond (to Fe)", "isotope": "11B", "quadrupole_coupling_size_MHz": 0.85, "highest_NQR_line_MHz": 0.441}}}, "structure": {"cell": {"a": 9.696, "c": 7.5}, "sites": [["La", "3a", 0, 0, 0], ["Fe", "18g", 0.3719, 0, 0.5], ["Fe", "18h", 0.0898, 0.9102, 0.3658], ["B", "18h", 0.1517, 0.8483, 0.6163]], "relaxed_in": "r²SCAN", "starting_structure": "a calculated one from the Materials Project"}, "ground_state": {"method": "r²SCAN", "program": "dft", "energy_above_hull_meV_per_atom": 78, "magnetic_order": "ferromagnetic"}, "notes_on_the_results": {"notes": ["By Löwdin's projections, B's p orbital along the axis of Vzz holds 0.92 electrons, and the two across it 0.99 each on average. These counts move charge from anions to cations, so they compare only between sites with like neighbours, and to about 0.03 electron. In our tests an imbalance of under 0.2 electron followed the gradient poorly.", "At La, Fe1 and Fe2, a coarser mesh of k-points may change the gradient by up to a quarter, or by 0.04 × 10²¹ V/m² where it is small."]}, "run_times": {"this_property": ["r²SCAN single point with electric field gradients, 2 runs (19 atoms, spin-polarised): 35 s (448 k-points) and 82 s (11×11×11 k-mesh) on 16 vCPUs (AMD EPYC).", "r²SCAN single point (19 atoms, 448 k-points, spin-polarised): 33 s on 16 vCPUs (AMD EPYC).", "Together these used 40 vCPU-minutes."]}}